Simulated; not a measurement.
{"formula": "Y3Ni6Sn5", "space_group": "Immm", "property": "orbital make-up of the electronic states", "method": {"name": "r²SCAN, with Löwdin's projections of the states", "program": "our DFT code", "known_error": "In our tests on 61 crystals, our DFT code and VASP agreed within 0.05 eV on a centre and 1 point on a share nine times in ten, but another choice of orbitals often changes a share by 10 to 60% of itself, and typically moves a centre by 0.1 eV, or by 0.3 for an early metal's d and 0.7 for a metal's p."}, "notes": ["Our DFT code projects the states on free atoms' orbitals, made orthogonal by Löwdin's method, and our own script averages over energy, so counts and shares are approximate.", "A shell's centre is the mean energy of the middle 80% of its filled states, over all its element's atoms, and its marks are the means around their 10% and 90% points. Its count includes its share of the bonds, so a formally empty shell has one too.", "Energies are from the Fermi level, and states are counted down to −12 eV, or −17 for Y 4d, Sn 5s and Sn 5p. A shell may have gaps between its marks, so its centre is a mean and needn't be a level. Weight in a distant band can pull a mark far out, and the centre too.", "Densities of states are of both spins, and are converged to about 5%, except beside narrow peaks and in dips. Those at the Fermi level are averaged over about 0.1 eV, so beside a steep edge they take in its tail.", "The rest of the states lies in shells that aren't named, such as most elements' outer s, or in no orbital, as between the atoms. Most metals' empty p shells aren't projected on, so their neighbours' counts and shares take in part of that weight.", "The d shell of Y is wide enough to take in part of the neighbours' states, so its weight in the filled states and at the Fermi level can be too high.", "These states are calculated without spin–orbit coupling, which would split Sn 5p."], "structure": {"cell": {"a": 4.314, "b": 9.609, "c": 12.29}, "sites": [["Y", "2a", 0, 0, 0], ["Y", "4i", 0, 0, 0.3121], ["Ni", "4h", 0, 0.1822, 0.5], ["Ni", "8l", 0, 0.2782, 0.1151], ["Sn", "2d", 0.5, 0, 0.5], ["Sn", "8l", 0, 0.3411, 0.3305]], "relaxed_in": "r²SCAN", "starting_structure": "a calculated one from the Alexandria database"}, "values": {"filled_shells": {"Y 4d": {"electrons_per_atom": 2.2, "centre_eV": -2.62, "lower_mark_eV": -7.2, "upper_mark_eV": -0.3}, "Ni 3d": {"electrons_per_atom": 8.9, "centre_eV": -1.81, "lower_mark_eV": -3.1, "upper_mark_eV": -0.8}, "Sn 5s": {"electrons_per_atom": 1.4, "centre_eV": -8.02, "lower_mark_eV": -9.7, "upper_mark_eV": -3.6}, "Sn 5p": {"electrons_per_atom": 3.0, "centre_eV": -3.22, "lower_mark_eV": -6.0, "upper_mark_eV": -0.8}}, "states_at_the_fermi_level_per_eV_per_atom": 0.79, "mean_states_per_eV_per_atom_in_ranges_from_the_fermi_level": {"−1.5 to 0 eV": 1.23, "−0.3 to 0 eV": 0.82, "0 to 0.3 eV": 0.62, "0 to 1.5 eV": 0.46}, "shares_at_the_fermi_level_percent": {"Ni 3d": 46, "Y 4d": 23, "Sn 5p": 22, "Sn 5s": 2, "the rest": 8}, "states_at_the_fermi_level_per_eV_per_atom_of_its_element": {"Y 4d": 0.86, "Ni 3d": 0.84, "Sn 5s": 0.048, "Sn 5p": 0.48}}, "ground_state": {"method": "r²SCAN", "program": "our DFT code", "energy_above_hull_meV_per_atom": 17, "magnetic_order": "none"}, "notes_on_the_results": {"notes": ["Within 1.5 eV of the Fermi level the density of states, per eV and atom and averaged over about 0.1 eV, is highest (2.21) at −1.25 eV. It stays above half of that from −2.83 to −0.83 eV, which reaches beyond those 1.5 eV. Within 1.5 eV of the Fermi level it is lowest (0.31) at +0.45 eV."]}, "run_times": {"this_property": ["Our DFT code, r²SCAN single point with density of states (14 atoms, 9×9×9 k-mesh, 17×17×17 k-mesh for the density of states): 2.9 min on 16 vCPUs (AMD EPYC)."]}}